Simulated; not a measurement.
{"formula": "KNa3Au2As2", "space_group": "Pm", "property": "relaxed structure and formation energy", "method": {"name": "r²SCAN", "program": "dft", "known_error": "On compounds other than oxides and halides in our tests, it missed measured formation enthalpies by 0.06 eV per atom and volumes by 1.6% on average. Its competing phases and elements may have used any of our builds. Put on one zero, their energies agreed within 0.13 meV per atom in nine of ten, but about one magnetic run in fifty ended in another state."}, "notes": ["A learned potential took the relaxation's first steps, and DFT finished it. No distortion of lower symmetry was looked for, except any that an order of spins or orbitals brings, so the crystal may be unstable against one.", "The values with spin–orbit coupling rest on a further run, with no atom moved. All the others leave it out.", "The hull is built from a list of measured and predicted phases of these elements, in the same method. Most of those were relaxed by a learned potential and then loosely by DFT, which in a few left the potential's cell as it was.", "In our tests the cohesive energies of 22 transition metals missed by 0.4 eV per atom on average, and a compound carries its elements' errors in proportion.", "A label such as Na1 counts that element's sites, in the structure's order.", "The formation energy is relative to bcc K, bcc Na, fcc Au and black As (not its usual form).", "Our list of phases has no other structure of this formula, so none was compared.", "With spin–orbit coupling a gap in r²SCAN is usually too narrow, so it needn't be nearer the real one than the gap without."], "values": {"formation_energy_eV_per_atom": -0.573, "energy_above_hull_meV_per_atom": 26, "cohesive_energy_eV_per_atom": 2.66, "band_gap_eV": 0.72, "gap_is_direct": false, "least_direct_gap_eV": 0.93, "density_g_per_cm3": 5.55, "volume_Å3_per_atom": 24.36, "magnetic_order": "none", "formation_energy_with_spin_orbit_eV_per_atom": -0.572, "band_gap_with_spin_orbit_eV": 0.61, "least_direct_gap_with_spin_orbit_eV": 0.82, "dimensions_of_bonding": 3, "is_polar": true, "nearest_neighbours_Å": {"Au–As": 2.5, "Na–As": 2.98, "K–As": 3.17}, "neighbours": {"K": "4 As (1 at 3.17, 1 at 3.25 and 2 at 3.44 Å), 1 Na at 3.23 Å and 4 Au (2 at 3.34 and 2 at 3.38 Å)", "Na1": "4 As (1 at 2.98, 1 at 3.14 and 2 at 3.32 Å) and 1 K at 3.23 Å [NaAs₄, with angles of 84, 113, 123 and 137°]", "Na2": "4 As (1 at 3.18, 1 at 3.19 and 2 at 3.48 Å), 1 Na at 3.25 Å and 4 Au (2 at 3.30 and 2 at 3.39 Å)", "Na3": "4 As (1 at 3.02, 1 at 3.15 and 2 at 3.29 Å), 1 Na at 3.25 Å and 2 Au at 3.31 Å [NaAs₄, with angles of 85, 113, 125 and 135°]", "Au": "2 As at 2.50 and 2.52 Å (177° apart) and 2 Au at 2.89 and 2.96 Å", "As1 and As2": "2 Au at 2.50 to 2.52 Å (70 to 73° apart), 6 Na at 2.98 to 3.48 Å and 2 K at 3.17 to 3.44 Å"}, "lowest_mixture_of_other_formulas": [{"formula": "Na2AuAs", "space_group": "Cmcm", "share_of_atoms": 0.75, "formation_energy_eV_per_atom": -0.589, "structure_is_from": "the Materials Project"}, {"formula": "K2AuAs", "space_group": "Cmcm", "share_of_atoms": 0.25, "formation_energy_eV_per_atom": -0.628, "structure_is_by_analogy": true}], "energy_above_that_mixture_meV_per_atom": 26}, "structure": {"cell": {"a": 5.703, "b": 5.851, "c": 6.001, "beta": 103.28}, "sites": [["K", "1a", 0, 0, 0], ["Na", "1a", 0.3561, 0, 0.6517], ["Na", "1b", 0.0693, 0.5, 0.3382], ["Na", "1b", 0.7004, 0.5, 0.6774], ["Au", "2c", 0.5371, 0.2531, 0.1694], ["As", "1a", 0.7951, 0, 0.4618], ["As", "1b", 0.2611, 0.5, 0.8786]], "relaxed_in": "r²SCAN", "before_relaxation": {"source": "a calculated one from the Open Quantum Materials Database", "space_group": "Pm", "cell": {"a": 5.754, "b": 5.948, "c": 5.962, "beta": 103.4}, "sites": [["K", "1a", 0, 0, 0], ["Na", "1a", 0.3567, 0, 0.6445], ["Na", "1b", 0.0569, 0.5, 0.3416], ["Na", "1b", 0.69, 0.5, 0.6889], ["Au", "2c", 0.5327, 0.2533, 0.1701], ["As", "1a", 0.7961, 0, 0.4619], ["As", "1b", 0.2493, 0.5, 0.8814]]}}, "notes_on_the_results": {"notes": ["Through its 4 As, Na1 shares edges with 6 Na, and corners with 8 Na (Na–As–Na 118 to 137°). Through its 4 As, Na2 shares a face with 1 Na, edges with 2 Na, and corners with 13 Na (Na–As–Na 73 to 163°). Through its 4 As, Na3 shares a face with 1 Na, edges with 4 Na, and corners with 9 Na (Na–As–Na 73 to 163°). That count leaves out K and Au.", "No moments survive from a start with parallel spins.", "The band gap is indirect, from the zone-boundary point k = (0.5, 0, −0.5) to Γ. The least direct gap lies at the zone-boundary point k = (0.5, 0, −0.5). Here k is in the reciprocal axes of the conventional cell.", "At its size, the gap in r²SCAN is typically 20 to 40% too narrow, by our tests, and can be under half the real one."]}, "run_times": {"relaxation_and_ground_state": ["The learned potential PET-MAD, first guess at the structure, which DFT may not use (8 atoms): 14 s on 4 vCPUs (AMD EPYC).", "r²SCAN single point, 4 runs (8 atoms): from 13 s (72 k-points) to 31 s (200 k-points) on 4 vCPUs (Intel Xeon), summing to 91 s.", "r²SCAN relaxation (8 atoms, 96 k-points, 5 steps): 15 s on 16 vCPUs (Intel Xeon).", "r²SCAN single point with band energies (8 atoms, 120 k-points, bands at 200 k-points): 26 s on 16 vCPUs (Intel Xeon).", "r²SCAN single point with band energies (8 atoms, 120 k-points, bands at 29 k-points): 21 s on 4 vCPUs (Intel Xeon).", "r²SCAN+SOC single point with band energies, 2 runs (8 atoms, 72 k-points): 8 s (bands at 12 k-points) and 22 s (with a search for the band edges over many further k-points) on 16 vCPUs.", "Together these used 27 vCPU-minutes."]}}